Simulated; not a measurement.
{"formula": "PuPb3", "space_group": "Pm-3m", "property": "plasma frequency and Fermi velocity", "method": {"name": "r²SCAN", "program": "The DFT code and BoltzTraP2 26.3.1", "known_error": "In our tests on 28 metals, its plasma frequencies missed the measured ones by 13% in the median and were mostly too high, most of all in the magnets Fe and FeSn, at 1.7 and 2.6 times the measured."}, "notes": ["The sums over the Fermi surface are at 300 K, without spin–orbit coupling, averaged over magnetic domains. The plasma frequency is Drude's, unscreened. All electrons are taken to have one mean free path λ, which isn't calculated. Correlations that make electrons heavier are left out.", "In reality an actinide's 5f bands are much changed by spin–orbit coupling and by correlation, which are left out, so these figures are only a rough guide wherever those bands reach the Fermi level.", "These are the figures of the magnetic order that is given, and can change much with that order.", "The remaining notes are on the crystal's structure and ground state.", "A partly filled 5f shell has several states in r²SCAN, and a calculation can end in one that is up to 0.1 eV per atom above the lowest, with another gap and another ranking of the magnetic orders. In our tests, r²SCAN's volumes for metals with moments on plutonium ran from 6% too small to 10% too large.", "The ground state's moments on plutonium are the spins alone, without the orbital moments that spin–orbit coupling brings. The real moments on plutonium, and their order, may be quite different, and in many such metals they vanish.", "DFT can miss strong correlation in the 5f bands of plutonium, so the real states at the Fermi level may be quite different.", "r²SCAN can give a metal moments that are too large, or that the real one lacks, and can choose the wrong order."], "caution": "Some of these results are doubtful; see the notes after them.", "structure": {"cell": {"a": 4.863}, "sites": [["Pu", "1a", 0, 0, 0], ["Pb", "3c", 0, 0.5, 0.5]], "relaxed_in": "r²SCAN", "starting_structure": "a measured one from the Crystallography Open Database"}, "values": {"plasma_frequency_eV": 3.8, "rms_fermi_velocity_1e5_m_per_s": 3.52, "resistivity_times_mean_free_path_1e-16_ohm_m2": 14.6}, "ground_state": {"method": "r²SCAN", "program": "dft", "energy_above_hull_meV_per_atom": 0, "magnetic_order": "antiferromagnetic"}, "notes_on_the_results": {"notes": ["On their own k-mesh, these sums have 1.28 states per eV and atom at the Fermi level.", "A check of the slopes at some points suggests that the interpolation makes the plasma frequency about 4% too low."]}, "run_times": {"this_property": ["r²SCAN single point with band energies, 27 runs (8 atoms, 384 k-points, spin-polarised): from 15 s (bands at 42 k-points) to 2.0 min (bands at 992 k-points) on 16 vCPUs (AMD EPYC), summing to 30 min.", "BoltzTraP2, band interpolation and Boltzmann transport, 5 runs (8 atoms, 14 bands): from 4 s (42 irreducible k-points) to 22 s (1,470 irreducible k-points) on 4 vCPUs (Intel Xeon), summing to 48 s.", "BoltzTraP2, band interpolation and Boltzmann transport, 2 runs (8 atoms, 14 bands): 77 s (3,990 irreducible k-points) and 9.6 min (10,920 irreducible k-points) on 32 vCPUs (AMD EPYC).", "Together these used 14 vCPU-hours."]}}